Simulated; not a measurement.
{"formula": "Ba2Zn3Ga", "space_group": "Cm", "property": "optical response and colour of a metal", "method": {"name": "r²SCAN", "program": "dft", "known_error": "In our tests on 21 metals, its reflectance near 633 nm missed the measured one by 4 percentage points in the median, but by 19 to 28 in copper, TiN and AuAl₂, and in an earlier test by 38 in VN."}, "notes": ["The spectrum is that of independent particles, without local fields or spin–orbit coupling. The free electrons' damping isn't calculated, but taken as 0.1 eV. The transitions between bands are smeared by 0.1 eV, and their lifetimes, which would smooth peaks and dips, are left out.", "A reflectance is a flat surface's at normal incidence, and the colour is that of its mirror reflection in daylight. They and ε are means over polarisations. The film is free-standing and has that mean ε, and the sunlight is AM1.5G. The sphere is far smaller than the wavelength, and a value for a range is a mean over photon energy. The dip is the lowest clear local minimum from 390 to 750 nm, and its place is only rough.", "The lowest plasmon is taken as the first energy at which ε₁ rises through zero with an ε₂ under 2, or under 5 if that zero is sharp. The strongest peak of energy loss can lie far higher. Over 8 eV ε₁ often grazes zero, so the plasmon can be many eV wide, and another zero could have counted. Its energy hasn't been tested against measurement."], "structure": {"cell": {"a": 12.418, "b": 4.44, "c": 7.748, "beta": 127.73}, "sites": [["Ba", "2a", 0, 0, 0], ["Ba", "2a", 0.1132, 0, 0.6119], ["Zn", "2a", 0.358, 0, 0.1941], ["Zn", "2a", 0.3654, 0, 0.5351], ["Zn", "2a", 0.7504, 0, 0.4053], ["Ga", "2a", 0.7433, 0, 0.0679]], "relaxed_in": "r²SCAN", "starting_structure": "a calculated one from the Alexandria database"}, "values": {"unscreened_plasma_energy_of_free_electrons_eV": 2.46, "least_unscreened_plasma_energy_over_polarisations_eV": 1.85, "polarisation_of_plasmon_and_onset": "in the direction in which the crystal conducts best", "lowest_plasmon_eV": 9.48, "interband_onset_eV": null, "reflectance_percent": {"450 nm": 50, "550 nm": 51, "633 nm": 54, "650 nm": 54}, "permittivity_at_633_nm": {"ε1": -2.1, "ε2": 17}, "dip_in_reflectance": {"wavelength_nm": 500, "reflectance_percent": 46}, "interband_ε2": {"0.5 eV": 43, "0.75 eV": 37, "1 eV": 33, "1.25 eV": 24, "1.5 eV": 21, "2 eV": 16, "3 eV": 11, "5 eV": 4.3}, "plasmonic_quality_−ε1/ε2_at_633_nm": 0.12, "colour_CIELAB": {"L*": 76, "a*": 3, "b*": 2, "C*": 4}, "sunlight_absorbed_by_an_opaque_piece_percent": 45, "daylight_through_a_10_nm_film_percent": 31, "width_of_hyperbolic_range_eV": 0.0, "absorption_of_a_small_sphere_in_water_um2_per_um3": {"400 to 700 nm": 19, "700 to 1350 nm": 5.7}, "mean_interband_ε2_from_800_to_2500_nm": 31}, "ground_state": {"method": "r²SCAN", "program": "dft", "energy_above_hull_meV_per_atom": 22, "magnetic_order": "none"}, "notes_on_the_results": {"notes": ["The free electrons' plasma energy is 2.46 eV (3.1 along b, 2.3 nearly perpendicular to the bc plane and 1.9 at 6° from c). The plasmon is given for light polarised in the direction in which the crystal conducts best. That polarisation's ε₁ first rises through zero at 0.35 eV, but with an ε₂ of 76 that is too damped to count as a plasmon. The lowest zero that is sharp, or has little loss, is the plasmon at 9.48 eV.", "For light polarised in the direction in which the crystal conducts best, the ε₂ of the transitions between bands is already over 1 at 0.3 eV, the lowest energy that is looked at, so no onset is given. A clear window, in which it stays under 1 just above the plasmon, is looked for only where the plasmon lies under 5 eV.", "At 633 nm, by axis, ε is −6.4 + 17i along b, −2.2 + 13i nearly perpendicular to the bc plane and 2.4 + 20i at 8° from c. Depending on the polarisation, the reflectance runs from 48 to 60%, a contrast of 12 points.", "The absorption of a small sphere of it in water has no strong, clear peak between 0.5 and 5 eV, but rises to 125 μm² per μm³ by 5 eV. The sphere's plasmon needs ε₁ near −3.5 and a small ε₂.", "From 0.85 eV to 2.86 eV, ε₁ is negative for one polarisation and positive for another, and that is the widest of several such stretches. But to count as hyperbolic it has to be larger in size than ε₂ in both, and no such range is 0.05 eV wide. Within that stretch it comes nearest at 1.36 eV, where ε is −8.7 + 26i along b and 13 + 24i at 8° from c."]}, "run_times": {"this_property": ["r²SCAN single point with independent-particle optics (6 atoms, 360 k-points, 93 bands, k·p interpolation between the k-points): 2.9 min on 4 vCPUs (AMD EPYC)."]}}